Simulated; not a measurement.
{"formula": "LaSc5Ir4", "space_group": "P4/mmm", "property": "Bader charges", "method": {"name": "r²SCAN, with Bader's analysis of the density", "program": "our DFT code", "known_error": "In our tests on over 100 crystals, our DFT code's and VASP's mean charges of an element differed by 0.01 e in the median, and by about 0.3 e at most, in perchlorates, where our DFT code's match a calculation with all the electrons."}, "notes": ["Sites are numbered by element in the order of the structure's list, and are given only where an element's atoms differ by 0.05 e or more.", "A Bader charge is not an oxidation state: in a salt it's usually smaller, and in an alloy it also counts how the atoms share the space.", "Our own script averages the atoms' charges, and gives any maximum of the density on a bond between two like atoms of a non-metal or metalloid to those atoms.", "Electrons between the atoms, as in an electride, count as an atom's unless the density has a maximum there.", "The values leave out spin–orbit coupling."], "values": {"mean_charges_e": {"La": -0.25, "Sc": 1.51, "Ir": -1.83}, "charges_of_unlike_sites_e": {"Sc1": 1.64, "Sc2": 1.32, "Sc3": 1.64, "Ir1": -1.97, "Ir2": -1.69}, "mean_basin_volumes_Å3": {"La": 34.9, "Sc": 11.2, "Ir": 25.5}}, "structure": {"cell": {"a": 3.205, "c": 18.775}, "sites": [["La", "1a", 0, 0, 0], ["Sc", "1d", 0.5, 0.5, 0.5], ["Sc", "2h", 0.5, 0.5, 0.1553], ["Sc", "2h", 0.5, 0.5, 0.3272], ["Ir", "2g", 0, 0, 0.2377], ["Ir", "2g", 0, 0, 0.4132]], "relaxed_in": "r²SCAN", "starting_structure": "a calculated one from the Alexandria database"}, "ground_state": {"method": "r²SCAN", "program": "our DFT code", "energy_above_hull_meV_per_atom": 41, "magnetic_order": "none"}, "run_times": {"this_property": ["Our DFT code, r²SCAN single point with Bader charges (10 atoms, 484 k-points): 28 s on 4 vCPUs (AMD EPYC)."]}}